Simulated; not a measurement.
{"property": "core-level binding energies and their shifts (XPS)", "surface": "bare Al(111)", "species": "CO2 (carbon dioxide), adsorbed whole. 2 of its O are each bonded to 1 Al of the surface; its C is bonded to 1 Al of the surface.", "structure_from": "r²SCAN+rVV10 in our DFT code relaxed it, after a search with a learned potential. It's the lowest structure found in which the adsorbate stays whole, but the search also met a lower product of a reaction. In that functional it lies at -0.59 eV from the clean slab and the free adsorbate.", "series": ["Core levels after adsorption of oxidants on bare Al(111), changing the oxidant", "Core levels after adsorption of CO2 on the close-packed faces of bare metals, changing the metal"], "slab": "The slab was cut from the bulk crystal, with 4 atomic layers. The lowest 2 are held at the bulk's places. Here its cell has 64 Al, 2 O and C in all, on 1.10 nm², which makes 0.91 of the added species per nm².", "definition": "A binding energy is the energy that takes one electron out of that atom's core shell, with the other electrons relaxed and the nuclei held, as in the main line of an X-ray photoelectron spectrum (XPS). It counts from the Fermi level. For a shift from a gas, the clean face's work function is added. A shift is this line less the other, so that a positive one is a higher binding energy. Its initial-state part is the change in the depth of the shell's Kohn–Sham level without a hole, and its final-state part is the rest, which is negative where the hole is better screened. Satellites, multiplets and vibrations are left out.", "method": "Plane-wave PAW DFT in VASP 6.6.1, in r²SCAN, RPBE and PBEsol, all on that one structure, with a cutoff of 450 eV, real-space projectors, Gaussian smearing of 0.15 eV, a Γ-centred 3×3 mesh, and the Coulomb kernel cut off across the vacuum. The PAW files are Al_GW, O and C. Each energy is the difference of two self-consistent total energies, with and without the hole (ΔSCF). The hole is spherical and has no spin, and the rest of the core is frozen. The runs have no spin. The electron goes to the Fermi level. Our own classical correction, for a charge and its mirror image with the calculated dipole, takes out the repulsion of the hole's periodic images. Charges are Bader's, from critic2, and count the hole's own. They're only a rough guide to a shift, since a hole makes its atom's basin swell, and the border between two atoms of one element moves easily. So a species' gain of Bader electrons overstates what the hole draws from the slab, most of all where its atom is bonded to the surface. A bond here is a distance within about 0.4 Å of the sum of two covalent radii.", "scale": "The calculation gives only differences, so each functional is made to match one measured line of each element, which no shift depends on: O 1s at 539.9 eV in H2O gas (as given by Ozaki et al., 2016); C 1s at 290.84 eV in CH4 gas (as given by Wang and Chong, 2025); Al 2p3/2 at 72.7 eV from the Fermi level in aluminium (as given by Preobrajenski et al., 2021).", "known_errors": "Our lab check was on faces of metals, clean and with atoms or small molecules. r²SCAN missed 19 measured shifts of the substrate's own top atoms by 0.07 eV on average, or 20% of their mean size (RPBE by 0.06 eV and PBEsol by 0.06 eV), and by 0.1 at most, and had the right sign in 15 of the 15 of 0.2 eV or more. It missed 34 binding energies by 0.20 eV on average, or 0.05% (RPBE by 0.26 eV and PBEsol by 0.27 eV), and by 0.7 at most. In a change of those from one species or surface to another it missed by 0.29 eV, or 23% of the changes' mean size. That met our own marks. It had no case like this one, with such a species on this sort of substrate, so these values' errors may be larger. On the molecules by which we chose the PAW files, r²SCAN's shifts differed on average from those of all-electron PySCF, whose whole core relaxes, by 0.03 eV for O (2%; 8 molecules; 0.05 eV in the final-state part alone), 0.05 eV for C (1%; 10 molecules; 0.03 eV in the final-state part alone) and 0.15 eV for Al (6%; 6 molecules; 0.09 eV in the final-state part alone). In tests on Al, Cu or Ru, a line moved by 0.02 eV on average and 0.07 at most with the holes twice as far apart, at the same coverage (6 holes, in PBEsol); by 0.01 eV on average and 0.02 at most with a finer k-mesh (6 holes, in PBEsol); by 0.04 eV on average and 0.14 at most with a cutoff of 600 eV and exact projectors (6 holes, in r²SCAN). At the top of a tall species the holes' distance moved one by 0.11 eV. No thicker slab of a metal was tested. No shift of a surface species from a free molecule was checked against measurements, and such a one also has the error of the face's vacuum level. The lines are for this coverage, and include the field of the species in the other cells. In three PBEsol tests outside metals, a quarter of the coverage moved a line by 0.14 to 0.37 eV, or 14 to 27% of the species' change to the vacuum level. A line also depends on its structure: bonds 0.02 Å shorter moved one molecule's Hf 4f by 0.22 eV.", "substrate": {"about": "Its own lines are of a hole in a supercell of 64 atoms of the bulk crystal, at the slab's calculated lattice. The scales' crystals have lattices of their own, so even a pure metal's line can differ a little from the one that sets its scale.", "binding_energy_eV": {"Al 2p3/2": {"r²SCAN": 72.65, "RPBE": 72.64, "PBEsol": 72.64}}, "clean_face's_work_function_eV": {"r²SCAN": 4.07, "RPBE": 3.97, "PBEsol": 4.1}, "work_function_with_the_species_in_r²SCAN_eV": 4.43}, "lines": [{"line": "O 1s", "atom": "O1", "which_is": "O in CO2, bonded to C, and to Al of the surface", "atoms_like_it_with_itself": 2, "bond_lengths_ang": {"C": [1.3], "surface Al": [1.85]}, "height_over_the_clean_face's_outermost_heavy_atom_ang": 1.9, "binding_energy_eV": {"r²SCAN": 531.11, "RPBE": 531.08, "PBEsol": 531.25}, "shifts": [{"from": "free CO2's O bonded to C", "eV": {"r²SCAN": -6.27, "RPBE": -6.21, "PBEsol": -6.07}, "initial-state_part_in_r²SCAN_eV": -1.63, "final-state_part_in_r²SCAN_eV": -4.64}], "in_r²SCAN": {"bader_charge_without_and_with_the_hole_e": [-1.37, -0.85], "species'_gain_of_bader_electrons_with_the_hole": 0.79, "correction_for_the_hole's_images_already_included_eV": 0.0}}, {"line": "C 1s", "atom": "C2", "which_is": "C in CO2, bonded to 2 O, and to Al of the surface", "atoms_like_it_with_itself": 1, "bond_lengths_ang": {"O": [1.3, 1.3], "surface Al": [2.06]}, "height_over_the_clean_face's_outermost_heavy_atom_ang": 1.6, "binding_energy_eV": {"r²SCAN": 285.93, "RPBE": 285.83, "PBEsol": 286.01}, "shifts": [{"from": "free CO2's C bonded to 2 O", "eV": {"r²SCAN": -7.63, "RPBE": -7.36, "PBEsol": -7.27}, "initial-state_part_in_r²SCAN_eV": -1.43, "final-state_part_in_r²SCAN_eV": -6.2}], "in_r²SCAN": {"bader_charge_without_and_with_the_hole_e": [0.8, -0.15], "species'_gain_of_bader_electrons_with_the_hole": 1.04, "correction_for_the_hole's_images_already_included_eV": 0.0}}, {"line": "Al 2p3/2", "atom": "Al3", "which_is": "surface Al bonded to 7 Al, and to O of the species", "atoms_like_it_with_itself": 2, "bond_lengths_ang": {"Al": "2.68 to 2.95", "species O": [1.85]}, "height_over_the_clean_face's_outermost_heavy_atom_ang": 0.2, "binding_energy_eV": {"r²SCAN": 73.07, "RPBE": 73.07, "PBEsol": 73.06}, "shifts": [{"from": "the substrate's own line", "eV": {"r²SCAN": 0.42, "RPBE": 0.43, "PBEsol": 0.42}, "initial-state_part_in_r²SCAN_eV": 0.32, "final-state_part_in_r²SCAN_eV": 0.1}], "in_r²SCAN": {"bader_charge_without_and_with_the_hole_e": [0.69, -0.55], "correction_for_the_hole's_images_already_included_eV": 0.0}}, {"line": "Al 2p3/2", "atom": "Al4", "which_is": "surface Al bonded to 7 Al, and to C of the species", "atoms_like_it_with_itself": 1, "bond_lengths_ang": {"Al": "2.74 to 2.90", "species C": [2.06]}, "height_over_the_clean_face's_outermost_heavy_atom_ang": 0.2, "binding_energy_eV": {"r²SCAN": 72.64, "RPBE": 72.67, "PBEsol": 72.67}, "shifts": [{"from": "the substrate's own line", "eV": {"r²SCAN": -0.01, "RPBE": 0.02, "PBEsol": 0.03}, "initial-state_part_in_r²SCAN_eV": -0.05, "final-state_part_in_r²SCAN_eV": 0.04}], "in_r²SCAN": {"bader_charge_without_and_with_the_hole_e": [0.69, -0.62], "correction_for_the_hole's_images_already_included_eV": 0.0}}], "agreement_of_the_functionals": {"shifts_whose_sign_they_agree_on": 3, "shifts_whose_sign_they_disagree_on": 0, "other_shifts_within_0.1_eV_of_zero_in_one_or_more": 1, "their_mean_span": "0.15 eV, or 4% of the shifts' mean size"}, "clean_face's_top_atoms'_binding_energies_in_r²SCAN_eV": ["Al bonded to 9 Al, 0.0 Å deep: 72.58", "Al bonded to 12 Al, 2.3 Å deep: 72.63"], "structure": {"about": "In Å, with z along the outward normal. The atoms with lines are numbered, and the rest of the species and the slab's nearest atoms follow.", "cell_ang": [[11.281, 0.0, 0.0], [-5.641, 9.77, 0.0], [0.0, 0.0, 19.0]], "atoms": ["O1 0.00 0.00 0.00", "C2 -0.05 1.26 -0.33", "Al3 -1.80 2.12 -1.72", "Al4 1.24 2.01 -1.75", "O -1.13 1.91 0.00", "Al -0.18 -0.71 -1.70", "Al -3.08 4.46 -1.93", "Al -4.51 1.97 -1.89", "Al 2.58 4.40 -1.86", "Al 4.00 1.95 -1.86", "Al -0.22 4.47 -1.95", "Al -3.04 2.77 -4.22", "Al -0.24 2.75 -4.11", "Al -3.04 -0.48 -1.90", "Al 2.58 2.76 -4.19", "Al 2.65 -0.50 -1.94", "Al 1.16 0.34 -4.12", "Al -1.59 0.36 -4.08"]}, "run_times": ["the ground state of a slab in VASP, in PBEsol and then RPBE and then r²SCAN (67 atoms): 481 s on 16 vCPUs (AMD EPYC).", "a core hole of a slab in VASP, in PBEsol and then RPBE and then r²SCAN, 4 runs (67 atoms): 333 to 638 s each on 16 vCPUs (AMD EPYC, Intel Xeon)."]}